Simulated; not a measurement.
{"subject": "A step of wet etching: the Ga–O bond of Ga(OH)₂(H₂O)–OSn(OH)₃, attacked in water by HF₂⁻, with 3 further water molecules", "context": "The cluster is a free molecule that stands for one site of an oxide of In, Ga, Zn or Sn, such as IGZO or ITO, with no lattice to hold it. A metal starts with at most four neighbours here, fewer than it has in many solids, and so may react far more easily than its film. Its levels include its uptake of water, which is taken to be fast, so they aren't like for like with a nonmetal's. It can take up only the case's own few waters, which it shares with any second metal, so it may still have too few. The etchant is met in buffered and dilute HF. Clusters and etchants are crossed systematically, so this needn't be a workable etch, and one step's rate isn't a film's etch rate.", "cluster_smiles": "[OH][Sn]([OH])([OH])[O:2][Ga:1]([OH])([OH])<-[OH2]", "etchant_smiles": "[F-:3].F", "numbered_atoms": "1 is the centre, 2 leaves it, and 3 or an atom like it attacks. Protons on N, O, S and halogens are free to move, so the names are of the starting forms.", "total_charge": -1, "method": {"search": "A learned potential (OrbMol-v2), with a correction for the solvent that we fitted to DFT, searched at random for the complexes, intermediates and saddles, with protons passing directly or by way of the other molecules. It kept only paths on which the named etchant breaks the named bond, though a water may bind the centre too, and which leave the cluster's other bonds whole. So an attack by another of the molecules, on another bond or on a capping group may be faster. It also left out structures with a further bridge to a metal, which can be much lower. Most of that search ran on a quicker network that we taught to copy the potential, which then refined the lowest. A second search tried more of the waters on each metal, and other ways of sharing them and their protons, at the minima and saddles of the likelier paths, and a third did so again at those that then seemed to decide the barrier. DFT converged those that seemed clearly lower, and ωB97M-V chose among them. B3LYP-D4 binds each of a metal's ligands about 10 kJ/mol more weakly than ωB97M-V. That, and its liking for H₃O⁺, were then allowed for in choosing those forms, the paths and the side wells. All structures are closed shells, so no path by way of radicals, or of the solid's own electrons and holes, was searched.", "structures_and_vibrations": "B3LYP-D4 in PySCF, in a C-PCM continuum of water with SMD's radii (but at least 2 Å for metals), then converged the lowest candidates, followed each saddle downhill to both its ends by relaxations in short steps, and gave the vibrations, by differences of its forces. Its basis is def2-SVP on H to F, and def2-TZVP on heavier atoms without the main groups' f functions, with diffuse functions on N, chalcogens and halogens. Every structure, vibration and energy here is from DFT or beyond. ", "energies": "Final energies are single points by PySCF, in the def2-TZVPD basis with density fitting, in SMD's continuum of water at 25 °C, with SMD18's radii for Br and I and at least 2 Å for each metal. Elements past Kr have def2's scalar-relativistic core potentials, and there is no other relativity, no spin–orbit coupling and no counterpoise correction. The second continuum is C-PCM, with 1.2 times the van der Waals radii (1.32 Å for H, and at least 2.4 Å for metals) and no surface tensions. The values in a vacuum are on the same structures. There most ions with two or more negative charges don't bind their last electrons, which only the basis holds in. CCSD(T) is a composite estimate of its basis limit in a vacuum, with ωB97M-V's solvation energy added: Hartree–Fock in quadruple zeta, MP2's correlation extrapolated from triple and quadruple zeta (both by PySCF), and Psi4's DLPNO-CCSD(T) less its local MP2 in triple zeta, with its normal cut-offs, but for a tight one on pairs and looser ones on triples. The bases are jun-cc-pV(n+d)Z for H, B to F and Al to Cl, cc-pwCVnZ for the d block, and aug-cc-pwCVnZ less its highest diffuse shell for the heavier p block, with core potentials from Cu on. The d block's outer cores and the heavier p block's d shells are correlated, and other cores are frozen. On 14 small reactions of ours, the local approximation was 0.014 eV (0.6% of their mean size) from canonical CCSD(T) on average, and at most 0.04 eV (3%), and bound every complex a little too weakly.", "charges_and_bond_orders": "Charges, Wiberg's bond orders (both in intrinsic atomic orbitals) and frontier levels are ωB97M-V's in SMD. Atoms are numbered by their lines in that point's own structure, and angles are in degrees.", "free_energies": "A free energy adds to each method's energy the zero-point and thermal terms of a rigid rotor and harmonic oscillator, with Grimme's free-rotor entropy for soft modes, at 1 mol/L. Each state is the lowest arrangement that was found for it, with no symmetry number or entropy of conformers, so values are for one bond. Changes of conformer and of hydrogen bonds, the moves of protons away from an intermediate's centre or within the reactants' and products' complexes, and a metal's uptake of water are all taken to be fast.", "barriers_and_rates": "The barrier is the largest rise in free energy along the path, from the separate reactants, their complex, or any intermediate that is reached before that rise's top. B3LYP-D4, with estimated thermal terms, judges which minima off the path are so reached. But where such a minimum seemed deep enough to raise the barrier, and its way in lay within about 30 kJ/mol of that top, ωB97M-V at 25 °C settles it for all methods. Every method's barrier is along the path that is lowest by ωB97M-V, which needn't be its own lowest. Rates are Eyring's, with no tunnelling or recrossing. The continuum is that of pure water at 25 °C at every temperature, which is a rough stand-in for a hot or concentrated bath, and its own entropy is counted in the energy. Bringing molecules together costs a gas's entropy here, so a barrier from the separate reactants probably grows too fast with temperature, by roughly 15 kJ/mol in 100 K, and these rates give no reliable activation energy."}, "known_errors": "These calculations missed their check against measurements, in every method. On 31 measured rates of molecules in water, ωB97M-V's barriers are 13 kJ/mol (17%) off on average, which is over a hundredfold in rate. It orders 49 of 53 clearly different pairs of molecules' rates rightly, but its differences are about as far off as the measured ones are large. Against 19 etch rates of Si, Ge and their compounds, each taken as one site's barrier, it's 27 kJ/mol (30%) off, and orders only 16 of 21 clear pairs rightly, so it doesn't predict selectivities. Its 22 activation energies are 30 kJ/mol (51%) too low on average. No molecule tested an oxidation, fluoride's attack on Si, or any bond of Si or Ge but Si–O, and nothing tested HfO₂, ZrO₂, a low-k film or any III–V compound but AlN. For metals, ωB97M-V's barriers are 15 kJ/mol (29%) too low on average for eight exchanges on dissolved Al and Ga. Against nine etch rates of metals' oxides they are 44 (54%) too low, and order only 8 of 14 clear pairs rightly. In our own tests, three new searches in place of the one, with an earlier and less thorough way of following them up, moved 102 barriers by 4 kJ/mol (6%) on average, 13 of them by over 10, and by at most 26. Converging and vibrating the structures again in a triple-zeta basis on every atom moved 21 smaller cases' barriers by 1.2 kJ/mol (1.4%) on average, and by at most 4. The forces leave out the grid's response. Adding it, on a finer grid, moved 34 structures' free energies by 0.3 kJ/mol on average (0.4% of a typical barrier), and by at most 3.", "separate_reactants": {"about": "The zero of every level is the cluster alone at 1 mol/L, and the etchant together with its waters at 1 mol/L, each in the continuum. Its metal has taken up no more water there, so the other levels include any that it then binds. The etchant's waters are arranged as in a further search, for forms with fewer hydrogen bonds, whose softer vibrations lower the free energy. ", "cluster": {"centre": "Ga2", "centre's_charge": 1.39, "centre's_neighbours": [{"atoms": "Ga2–O5", "group": "O(Sn), which leaves", "length_ang": 1.844, "bond_order": 0.67, "charge": -1.02, "hydrogen_bonds_accepted": 0}, {"atoms": "Ga2–O1", "group": "OH", "length_ang": 1.831, "bond_order": 0.7, "charge": -0.94, "hydrogen_bonds_accepted": 0, "angle_from_the_leaving_atom": 111}, {"atoms": "Ga2–O3", "group": "OH", "length_ang": 1.832, "bond_order": 0.7, "charge": -0.94, "hydrogen_bonds_accepted": 0, "angle_from_the_leaving_atom": 116}, {"atoms": "Ga2–O4", "group": "OH₂", "length_ang": 2.006, "bond_order": 0.39, "charge": -0.7, "hydrogen_bonds_accepted": 0, "angle_from_the_leaving_atom": 103}], "highest_filled_eV": -10.922, "lowest_empty_eV": -0.224}, "etchant_with_its_waters": {"molecules": "HF₂⁻ + 3 H₂O", "highest_filled_eV": -11.33, "imaginary_modes_counted_as_real_per_cm": ["52i"]}}, "mechanism": "binding first: the metal takes a new group, beside its waters or in place of one, and the bond breaks afterwards", "lowest_path_found": [{"point": "the reactants' complex", "molecules": "GaSnH₁₂O₉⁺ + 2 F⁻ + H₂O", "free_energy_at_25_C_kJ_per_mol": {"ωB97M-V": -55.4, "PBE0-D3(BJ)": -49.9, "r²SCAN-D4": -76.1, "LC-ωPBE-D3(BJ)": -48.8}, "energy_without_thermal_terms_by_ωB97M-V_kJ_per_mol": -159.8, "centre": "Ga6", "centre's_charge": 1.4, "centre's_neighbours": [{"atoms": "Ga6–O5", "group": "OH(Sn), which leaves", "length_ang": 1.896, "bond_order": 0.52, "charge": -0.84, "hydrogen_bonds_accepted": 0}, {"atoms": "Ga6–O7", "group": "OH₂", "length_ang": 1.931, "bond_order": 0.47, "charge": -0.74, "hydrogen_bonds_accepted": 0, "angle_from_the_leaving_atom": 103}, {"atoms": "Ga6–O8", "group": "OH", "length_ang": 1.82, "bond_order": 0.75, "charge": -0.91, "hydrogen_bonds_accepted": 0, "angle_from_the_leaving_atom": 114}, {"atoms": "Ga6–O12", "group": "OH", "length_ang": 1.843, "bond_order": 0.66, "charge": -0.88, "hydrogen_bonds_accepted": 1, "angle_from_the_leaving_atom": 100}]}, {"point": "saddle 1", "what": "Between the two ends of its descents, Ga6–F10 forms and H18 moves from F11 to O7.", "unstable_mode_per_cm": "72i", "that_mode_mostly_changes": ["Ga6–F10", "O7–H18", "F11–H18"], "free_energy_at_25_C_kJ_per_mol": {"ωB97M-V": -47.7, "PBE0-D3(BJ)": -37.7, "r²SCAN-D4": -68.1, "LC-ωPBE-D3(BJ)": -39.9, "ωB97M-V in C-PCM": -64.0}, "energy_without_thermal_terms_by_ωB97M-V_kJ_per_mol": -138.9, "centre": "Ga6", "centre's_charge": 1.36, "centre's_neighbours": [{"atoms": "Ga6–O5", "group": "OH(Sn), which leaves", "length_ang": 1.916, "bond_order": 0.49, "charge": -0.84, "hydrogen_bonds_accepted": 0}, {"atoms": "Ga6–O7", "group": "OH", "length_ang": 1.9, "bond_order": 0.54, "charge": -0.79, "hydrogen_bonds_accepted": 1, "angle_from_the_leaving_atom": 102}, {"atoms": "Ga6–O8", "group": "OH", "length_ang": 1.824, "bond_order": 0.73, "charge": -0.93, "hydrogen_bonds_accepted": 0, "angle_from_the_leaving_atom": 112}, {"atoms": "Ga6–F10", "group": "F", "length_ang": 2.904, "bond_order": 0.08, "charge": -0.68, "hydrogen_bonds_accepted": 3, "angle_from_the_leaving_atom": 75}, {"atoms": "Ga6–O12", "group": "OH", "length_ang": 1.858, "bond_order": 0.62, "charge": -0.88, "hydrogen_bonds_accepted": 1, "angle_from_the_leaving_atom": 108}], "other_changing_bonds": [{"atoms": "O7–H18", "length_ang": 1.23, "bond_order": 0.4}, {"atoms": "F11–H18", "length_ang": 1.127, "bond_order": 0.42}]}, {"point": "intermediate 1", "what": "an intermediate with the bond whole, and a new group other than water on the metal", "molecules": "GaSnH₁₄O₁₀F + F⁻", "free_energy_at_25_C_kJ_per_mol": {"ωB97M-V": -79.0, "PBE0-D3(BJ)": -56.7, "r²SCAN-D4": -93.1, "LC-ωPBE-D3(BJ)": -64.6, "ωB97M-V in C-PCM": -100.4}, "energy_without_thermal_terms_by_ωB97M-V_kJ_per_mol": -174.2, "centre": "Ga6", "centre's_charge": 1.32, "centre's_neighbours": [{"atoms": "Ga6–O5", "group": "OH(Sn), which leaves", "length_ang": 1.972, "bond_order": 0.43, "charge": -0.84, "hydrogen_bonds_accepted": 0}, {"atoms": "Ga6–O7", "group": "OH₂", "length_ang": 2.1, "bond_order": 0.33, "charge": -0.71, "hydrogen_bonds_accepted": 0, "angle_from_the_leaving_atom": 85}, {"atoms": "Ga6–O8", "group": "OH₂", "length_ang": 2.073, "bond_order": 0.35, "charge": -0.73, "hydrogen_bonds_accepted": 0, "angle_from_the_leaving_atom": 85}, {"atoms": "Ga6–F10", "group": "F", "length_ang": 1.894, "bond_order": 0.48, "charge": -0.69, "hydrogen_bonds_accepted": 0, "angle_from_the_leaving_atom": 88}, {"atoms": "Ga6–O12", "group": "OH", "length_ang": 1.888, "bond_order": 0.62, "charge": -0.97, "hydrogen_bonds_accepted": 0, "angle_from_the_leaving_atom": 176}, {"atoms": "Ga6–O13", "group": "OH₂", "length_ang": 2.07, "bond_order": 0.34, "charge": -0.72, "hydrogen_bonds_accepted": 0, "angle_from_the_leaving_atom": 89}]}, {"point": "saddle 2", "what": "Between the two ends of its descents, Ga6–F11 forms and H27 moves from F11 to O4.", "unstable_mode_per_cm": "74i", "that_mode_mostly_changes": ["Ga6–F11", "O4–H27", "F11–H27"], "free_energy_at_25_C_kJ_per_mol": {"ωB97M-V": -73.2, "PBE0-D3(BJ)": -61.3, "r²SCAN-D4": -90.4, "LC-ωPBE-D3(BJ)": -62.6, "ωB97M-V in C-PCM": -97.0}, "energy_without_thermal_terms_by_ωB97M-V_kJ_per_mol": -166.0, "centre": "Ga6", "centre's_charge": 1.37, "centre's_neighbours": [{"atoms": "Ga6–O5", "group": "OH(Sn), which leaves", "length_ang": 1.893, "bond_order": 0.51, "charge": -0.85, "hydrogen_bonds_accepted": 0}, {"atoms": "Ga6–O7", "group": "OH", "length_ang": 1.86, "bond_order": 0.61, "charge": -0.89, "hydrogen_bonds_accepted": 1, "angle_from_the_leaving_atom": 109}, {"atoms": "Ga6–F10", "group": "F", "length_ang": 1.854, "bond_order": 0.51, "charge": -0.63, "hydrogen_bonds_accepted": 1, "angle_from_the_leaving_atom": 100}, {"atoms": "Ga6–F11", "group": "F", "length_ang": 2.702, "bond_order": 0.1, "charge": -0.62, "hydrogen_bonds_accepted": 1, "angle_from_the_leaving_atom": 79}, {"atoms": "Ga6–O12", "group": "OH", "length_ang": 1.828, "bond_order": 0.72, "charge": -0.93, "hydrogen_bonds_accepted": 0, "angle_from_the_leaving_atom": 115}], "other_changing_bonds": [{"atoms": "O4–H27", "length_ang": 1.219, "bond_order": 0.41}, {"atoms": "F11–H27", "length_ang": 1.133, "bond_order": 0.41}]}, {"point": "intermediate 2", "what": "an intermediate with the bond whole, and a new group other than water on the metal", "molecules": "GaSnH₁₂O₉F₂⁻ + H₂O", "free_energy_at_25_C_kJ_per_mol": {"ωB97M-V": -103.7, "PBE0-D3(BJ)": -80.2, "r²SCAN-D4": -118.1, "LC-ωPBE-D3(BJ)": -87.5, "ωB97M-V in C-PCM": -130.0}, "energy_without_thermal_terms_by_ωB97M-V_kJ_per_mol": -200.0, "centre": "Ga6", "centre's_charge": 1.36, "centre's_neighbours": [{"atoms": "Ga6–O5", "group": "OH(Sn), which leaves", "length_ang": 1.954, "bond_order": 0.44, "charge": -0.85, "hydrogen_bonds_accepted": 0}, {"atoms": "Ga6–O7", "group": "OH₂", "length_ang": 2.059, "bond_order": 0.36, "charge": -0.72, "hydrogen_bonds_accepted": 0, "angle_from_the_leaving_atom": 88}, {"atoms": "Ga6–O8", "group": "OH₂", "length_ang": 2.05, "bond_order": 0.36, "charge": -0.73, "hydrogen_bonds_accepted": 0, "angle_from_the_leaving_atom": 90}, {"atoms": "Ga6–F10", "group": "F", "length_ang": 1.879, "bond_order": 0.5, "charge": -0.68, "hydrogen_bonds_accepted": 0, "angle_from_the_leaving_atom": 90}, {"atoms": "Ga6–F11", "group": "F", "length_ang": 1.871, "bond_order": 0.51, "charge": -0.67, "hydrogen_bonds_accepted": 0, "angle_from_the_leaving_atom": 176}, {"atoms": "Ga6–O12", "group": "OH₂", "length_ang": 2.074, "bond_order": 0.34, "charge": -0.71, "hydrogen_bonds_accepted": 0, "angle_from_the_leaving_atom": 87}]}, {"point": "saddle 3", "what": "Between the two ends of its descents, Ga6–O5 breaks.", "unstable_mode_per_cm": "65i", "that_mode_mostly_changes": ["O5–Ga6"], "free_energy_at_25_C_kJ_per_mol": {"ωB97M-V": -67.3, "PBE0-D3(BJ)": -52.7, "r²SCAN-D4": -79.4, "LC-ωPBE-D3(BJ)": -53.0, "ωB97M-V in C-PCM": -90.9}, "energy_without_thermal_terms_by_ωB97M-V_kJ_per_mol": -164.7, "centre": "Ga6", "centre's_charge": 1.4, "centre's_neighbours": [{"atoms": "Ga6–O5", "group": "OH(Sn), which leaves", "length_ang": 2.715, "bond_order": 0.13, "charge": -0.89, "hydrogen_bonds_accepted": 0}, {"atoms": "Ga6–O7", "group": "OH", "length_ang": 1.832, "bond_order": 0.7, "charge": -0.95, "hydrogen_bonds_accepted": 0, "angle_from_the_leaving_atom": 73}, {"atoms": "Ga6–F10", "group": "F", "length_ang": 1.844, "bond_order": 0.52, "charge": -0.61, "hydrogen_bonds_accepted": 1, "angle_from_the_leaving_atom": 81}, {"atoms": "Ga6–F11", "group": "F", "length_ang": 1.846, "bond_order": 0.54, "charge": -0.66, "hydrogen_bonds_accepted": 0, "angle_from_the_leaving_atom": 175}, {"atoms": "Ga6–O12", "group": "OH", "length_ang": 1.87, "bond_order": 0.57, "charge": -0.85, "hydrogen_bonds_accepted": 2, "angle_from_the_leaving_atom": 81}]}, {"point": "the products' complex", "molecules": "SnH₈O₆ + GaH₄O₃F₂⁻ + H₂O", "free_energy_at_25_C_kJ_per_mol": {"ωB97M-V": -81.5, "PBE0-D3(BJ)": -65.1, "r²SCAN-D4": -98.1, "LC-ωPBE-D3(BJ)": -67.9, "ωB97M-V in C-PCM": -100.6}, "energy_without_thermal_terms_by_ωB97M-V_kJ_per_mol": -175.2, "centre": "Ga6", "centre's_charge": 1.38, "centre's_neighbours": [{"atoms": "Ga6–O5", "group": "OH₂(Sn), which leaves", "length_ang": 3.443, "bond_order": 0, "charge": -0.74, "hydrogen_bonds_accepted": 0}, {"atoms": "Ga6–O7", "group": "OH", "length_ang": 1.882, "bond_order": 0.58, "charge": -0.89, "hydrogen_bonds_accepted": 1}, {"atoms": "Ga6–O8", "group": "OH₂", "length_ang": 2.093, "bond_order": 0.33, "charge": -0.72, "hydrogen_bonds_accepted": 0}, {"atoms": "Ga6–F10", "group": "F", "length_ang": 1.837, "bond_order": 0.56, "charge": -0.65, "hydrogen_bonds_accepted": 0}, {"atoms": "Ga6–F11", "group": "F", "length_ang": 1.932, "bond_order": 0.44, "charge": -0.65, "hydrogen_bonds_accepted": 1}, {"atoms": "Ga6–O12", "group": "OH", "length_ang": 1.883, "bond_order": 0.58, "charge": -0.86, "hydrogen_bonds_accepted": 1}]}], "barrier": {"at_25_C_kJ_per_mol": {"ωB97M-V": 36.4, "PBE0-D3(BJ)": 27.4, "r²SCAN-D4": 38.7, "LC-ωPBE-D3(BJ)": 34.5, "ωB97M-V in C-PCM": 39.1}, "range_over_the_methods_kJ_per_mol": 11.7, "that_range_as_percent_of_ωB97M-V's_barrier": 32, "by_ωB97M-V_it_runs": "from intermediate 2 to saddle 3", "its_parts_by_ωB97M-V_kJ_per_mol": {"energy_in_a_vacuum": -4.4, "the_continuum": 39.7, "zero_point_energy": 2.7, "thermal_enthalpy": -0.5, "minus_T_times_entropy": -1.0}, "the_same_rise_by_the_structures'_B3LYP-D4_kJ_per_mol": 31.1}, "rates": [{"celsius": 25, "barrier_by_ωB97M-V_kJ_per_mol": 36.4, "log10_of_the_rate_per_second_with_1_mol_per_L_of_etchant": {"ωB97M-V": 6.4, "PBE0-D3(BJ)": 8.0, "r²SCAN-D4": 6.0, "LC-ωPBE-D3(BJ)": 6.7, "ωB97M-V in C-PCM": 6.0}}, {"celsius": 80, "barrier_by_ωB97M-V_kJ_per_mol": 36.6, "log10_of_the_rate_per_second_with_1_mol_per_L_of_etchant": {"ωB97M-V": 7.4, "PBE0-D3(BJ)": 8.8, "r²SCAN-D4": 7.1, "LC-ωPBE-D3(BJ)": 7.7, "ωB97M-V in C-PCM": 7.1}}], "net_reaction": {"about": "That bond's reaction with the neutral reagent, between separate molecules in the continuum with no explicit water, each at 1 mol/L but for water, which is pure. Against eight measured equilibria, ωB97M-V's net reactions are 28 kJ/mol (109%) too favourable for the four in which HF replaces a borate's OH, and 6 (47%) off on average for the rest. Against the NBS tables (Wagman et al., J. Phys. Chem. Ref. Data 11, Suppl. 2, 1982), ωB97M-V in SMD hydrates a lone HF 14 kJ/mol (43%) too weakly, and a water 4 kJ/mol (16%) too strongly, which by itself makes the side with HF too high.", "smiles": "F + [OH][Ga]([OH])(<-[OH2])[O][Sn]([OH])([OH])[OH] >> [OH][Ga]([OH])(<-[OH2])[F] + [OH][Sn]([OH])([OH])[OH]", "free_energy_at_25_C_kJ_per_mol": {"ωB97M-V": -43.5, "PBE0-D3(BJ)": -39.5, "r²SCAN-D4": -41.3, "LC-ωPBE-D3(BJ)": -42.7, "CCSD(T)": -38.8, "ωB97M-V in C-PCM": -36.1}, "energy_without_thermal_terms_by_ωB97M-V_kJ_per_mol": -18.3}, "other_saddles_or_held_points": {"about": "These are the structures' own B3LYP-D4 energies, with no thermal terms, above the reactants' complex. None is on the paths above.", "list": [{"between": ["the products' complex", "intermediate 1"], "is_a_saddle": true, "energy_kJ_per_mol": 9.8, "changing_bonds_ang": ["O–Ga 2.74"]}, {"between": ["intermediate 2", "an intermediate with the bond whole, and a new group other than water on the metal"], "is_a_saddle": true, "energy_kJ_per_mol": 25.2, "changing_bonds_ang": ["O–H 1.21", "O–H 1.27", "O–H 1.22", "O–H 1.16"]}, {"between": ["an intermediate with the bond whole, and a new group other than water on the metal", "an intermediate with the bond whole, and a new group other than water on the metal"], "is_a_saddle": true, "energy_kJ_per_mol": 26.5, "changing_bonds_ang": ["O–H 1.14", "Ga–F 2.59", "F–H 1.22"]}, {"between": ["the reactants' complex", "an intermediate with the bond whole, and a new group other than water on the metal"], "is_a_saddle": true, "energy_kJ_per_mol": 37.1, "changing_bonds_ang": ["O–H 1.23", "Ga–F 2.67", "F–H 1.13"]}]}, "starts_in_the_search": 10719, "series": ["Ga(OH)₂(H₂O) bound to a metal through O, in which what changes is the group that leaves", "Ga(OH)₂(H₂O)–OSn(OH)₃ with each etchant"], "structures_ang": {"the separate cluster": ["O -2.381 1.336 1.273", "Ga -0.571 1.055 1.256", "O 0.352 1.972 2.545", "O -0.323 -0.885 1.705", "O 0.093 1.187 -0.459", "Sn 0.499 -0.240 -1.719", "O -0.702 -0.440 -3.279", "O 2.225 -0.021 -2.659", "O 0.503 -1.881 -0.553", "H -2.714 1.474 2.173", "H 1.310 1.914 2.405", "H 0.316 -1.042 2.421", "H -0.012 -1.418 0.903", "H -1.635 -0.501 -3.011", "H 2.954 0.146 -2.037", "H 0.086 -2.656 -0.966"], "the reactants' complex": ["O 1.137 -2.418 2.208", "Sn 1.131 -0.960 0.801", "O 1.881 -2.017 -0.776", "O 2.816 -0.054 1.451", "O 0.902 0.659 -0.573", "Ga -0.340 2.091 -0.511", "O -2.051 1.195 -0.574", "O -0.344 3.139 -1.999", "O -0.019 0.306 2.205", "F -1.739 -0.795 -2.039", "F -2.438 -0.125 1.570", "O -0.012 2.737 1.183", "O 0.771 -0.691 -2.900", "O -0.880 -1.649 0.204", "H 0.446 -3.075 2.028", "H 1.818 -2.971 -0.608", "H 3.155 -0.503 2.241", "H -1.993 0.415 -1.244", "H 0.469 3.660 -2.077", "H 0.068 1.285 1.998", "H -2.275 0.747 0.310", "H -0.689 3.351 1.506", "H 1.184 -1.377 -2.325", "H -1.011 0.140 2.105", "H 0.947 0.297 -1.502", "H -0.197 -0.774 -2.713", "H -1.154 -1.399 -0.738", "H -1.583 -1.211 0.770"], "saddle 1": ["O 1.608 -1.063 0.681", "Sn -0.413 -0.669 1.395", "O -0.946 -1.944 -0.303", "O -0.310 -2.389 2.465", "O -0.380 0.869 -0.089", "Ga 0.016 0.685 -1.955", "O -1.726 0.627 -2.710", "O 1.002 2.084 -2.586", "O -2.366 -0.223 1.702", "F 2.607 0.696 -0.642", "F -3.022 -1.046 -1.673", "O 0.527 -1.076 -2.258", "O 1.566 2.491 1.048", "O 0.446 0.601 2.749", "H 2.078 -0.294 0.111", "H -0.299 -1.793 -1.073", "H -0.032 -2.190 3.373", "H -2.437 -0.227 -2.181", "H 1.855 2.016 -2.121", "H -1.825 -1.689 -0.697", "H 2.216 -1.321 1.393", "H 1.475 -1.193 -2.096", "H 2.090 1.903 0.450", "H -2.759 -0.868 2.311", "H 0.137 1.630 0.271", "H 1.315 1.907 1.802", "H -0.234 0.998 3.316", "H -2.191 1.478 -2.684"], "intermediate 1": ["O -0.210 1.386 2.410", "Sn 1.269 0.112 1.332", "O 2.408 1.781 1.030", "O 2.147 -0.431 3.096", "O 0.235 0.763 -0.393", "Ga -0.787 -0.051 -1.870", "O 0.906 -1.260 -2.151", "O -2.345 1.157 -1.227", "O -0.160 -1.353 1.605", "F -0.100 1.302 -3.003", "F -2.334 1.632 1.225", "O -1.796 -0.934 -3.198", "O -1.507 -1.470 -0.545", "O 2.308 -1.136 0.051", "H 0.133 2.277 2.586", "H 3.143 1.826 1.661", "H 2.927 0.113 3.288", "H 1.476 -1.294 -1.310", "H -3.214 0.786 -1.445", "H -0.715 -1.173 2.378", "H -2.346 1.340 -0.216", "H -1.635 -0.509 -4.053", "H 0.549 1.634 -0.679", "H 0.685 -2.176 -2.377", "H -1.441 -2.367 -0.909", "H -1.005 -1.477 0.350", "H -1.116 1.505 1.894", "H 2.527 -1.983 0.469"], "saddle 2": ["O 1.502 -0.205 2.989", "Sn 0.697 0.342 1.205", "O -0.710 -1.336 1.530", "O 1.870 -1.078 0.159", "O -0.327 0.574 -0.651", "Ga -1.291 -0.702 -1.665", "O -1.176 -2.354 -0.819", "O -3.003 0.129 1.552", "O -0.730 1.606 1.947", "F -3.024 -0.215 -1.223", "F 1.243 -1.553 -2.057", "O -1.169 -0.488 -3.476", "O 1.116 2.574 -1.752", "O 1.993 1.845 0.689", "H 2.266 0.355 3.195", "H -1.617 -0.951 1.688", "H 1.991 -1.906 0.651", "H -0.381 -2.803 -1.149", "H -3.108 0.072 0.579", "H 1.719 2.266 -2.445", "H -2.322 0.832 1.691", "H -0.283 -0.759 -3.761", "H 0.104 1.278 -1.205", "H -0.839 -1.876 0.679", "H -0.580 1.757 2.894", "H 1.601 2.424 -0.897", "H 1.555 -1.335 -0.990", "H 2.902 1.507 0.642"], "intermediate 2": ["O 0.792 -2.277 0.970", "Sn 0.847 -1.293 -0.874", "O 1.957 0.199 0.090", "O 0.842 -0.001 -2.509", "O -0.937 -0.320 -0.181", "Ga -1.497 0.599 1.449", "O -0.839 -1.033 2.517", "O 0.373 1.424 1.605", "O -0.490 -2.604 -1.733", "F -3.226 -0.111 1.255", "F -1.930 1.541 3.006", "O -1.966 2.216 0.238", "O -0.394 2.300 -1.897", "O 2.508 -2.369 -1.445", "H 1.680 -2.368 1.346", "H 2.336 0.810 -0.561", "H 0.406 -0.418 -3.268", "H -0.149 -1.555 1.957", "H 0.708 1.394 2.514", "H -0.002 -3.312 -2.179", "H 1.078 0.952 1.004", "H -1.894 3.072 0.689", "H -1.717 -0.704 -0.609", "H -0.406 -0.807 3.355", "H -1.352 2.264 -0.561", "H 0.318 2.951 -1.809", "H 0.065 1.437 -2.121", "H 2.889 -1.986 -2.250"], "saddle 3": ["O 1.607 -1.755 -1.039", "Sn 1.642 0.225 0.054", "O 3.108 -0.481 1.271", "O 1.352 2.079 0.883", "O 0.072 -0.688 0.992", "Ga -1.921 -2.067 -0.232", "O -1.262 -3.130 1.107", "O -0.935 2.629 2.105", "O 0.112 0.817 -1.477", "F -2.870 -0.578 0.301", "F -3.293 -3.080 -0.939", "O -0.884 -1.652 -1.732", "O -2.001 1.906 -0.320", "O 3.062 0.752 -1.294", "H 0.683 -1.888 -1.423", "H 2.720 -0.927 2.039", "H 2.156 2.380 1.333", "H -0.537 -2.610 1.495", "H -0.955 3.570 2.332", "H -0.330 -0.030 -1.762", "H -0.028 2.465 1.720", "H -2.399 1.032 -0.110", "H -1.702 2.249 0.557", "H 2.227 -1.767 -1.787", "H -1.242 -2.038 -2.546", "H -0.414 -0.036 1.521", "H -0.643 1.332 -1.047", "H 2.673 1.290 -2.001"], "the products' complex": ["O 1.703 -1.013 3.147", "Sn 1.310 0.204 1.546", "O 0.670 -1.680 0.563", "O 3.106 -0.040 0.612", "O 0.795 1.210 -0.308", "Ga -2.165 -0.130 -1.447", "O -1.676 1.616 -0.942", "O -2.692 -0.347 0.567", "O -0.692 0.429 1.991", "F -3.909 -0.396 -1.956", "F -1.485 0.099 -3.241", "O -1.141 -1.693 -1.211", "O 1.162 0.128 -2.733", "O 1.857 1.982 2.393", "H 2.176 -0.508 3.826", "H 1.425 -2.137 0.158", "H 3.693 -0.566 1.177", "H -1.566 2.158 -1.737", "H -2.889 -1.269 0.797", "H -0.843 0.203 2.922", "H -1.901 -0.075 1.154", "H -0.711 -1.934 -2.045", "H 1.061 0.768 -1.164", "H -0.072 -1.651 -0.163", "H -0.189 1.435 -0.454", "H 1.630 0.722 -3.338", "H 0.219 0.141 -3.030", "H 1.122 2.343 2.912"]}, "run_times": ["search by a learned potential (OrbMol-v2) plus a model of solvation (28 atoms): 702 s on 32 vCPUs (AMD EPYC).", "convergence of saddles, with the descents to their ends, by B3LYP-D4 in C-PCM water, in PySCF, 10 runs (28 atoms): 458 to 1,537 s each on 16 vCPUs (AMD EPYC, Intel Xeon).", "relaxation of the lowest candidates by B3LYP-D4 in C-PCM water, in PySCF, 6 runs (28 atoms): 82 to 689 s each on 16 vCPUs (AMD EPYC, Intel Xeon).", "search by a learned potential (OrbMol-v2) plus a model of solvation, 5 runs (12 to 28 atoms): 138 to 2,189 s each on 16 vCPUs (AMD EPYC).", "vibrations by B3LYP-D4 in C-PCM water, in PySCF, 9 runs (28 atoms): 703 to 1,139 s each on 32 vCPUs (AMD EPYC, Intel Xeon).", "def2-TZVPD single points in PySCF, in four functionals in SMD water, and in ωB97M-V also in C-PCM and a vacuum, 15 runs (28 atoms): 720 to 1,431 s each on 8 vCPUs (AMD EPYC, Intel Xeon).", "relaxation of the lowest candidates by B3LYP-D4 in C-PCM water, in PySCF (16 atoms): 330 s on 8 vCPUs (AMD EPYC).", "vibrations by B3LYP-D4 in C-PCM water, in PySCF (16 atoms): 358 s on 16 vCPUs (Intel Xeon).", "relaxation of the lowest candidates by B3LYP-D4 in C-PCM water, in PySCF, 7 runs (2 to 12 atoms): 12 to 130 s each on 4 vCPUs (AMD EPYC, Intel Xeon).", "vibrations by B3LYP-D4 in C-PCM water, in PySCF, 6 runs (2 to 12 atoms): 7 to 189 s each on 4 vCPUs (AMD EPYC, Intel Xeon).", "def2-TZVPD single points in PySCF, in four functionals in SMD water, and in ωB97M-V also in C-PCM and a vacuum, 6 runs (2 to 16 atoms): 11 to 539 s each on 4 vCPUs (AMD EPYC, Intel Xeon).", "search by a learned potential (OrbMol-v2) plus a model of solvation, 3 runs (2 to 9 atoms): 11 to 143 s each on 4 vCPUs (AMD EPYC)."]}